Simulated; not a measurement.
{"formula": "Cu2ScInO4", "space_group": "P-3m1", "property": "point defect", "of": {"defect": "In on Sc's site"}, "method": {"name": "HSE06 supercell at one k-point, with the atoms held where r²SCAN left them after a search in PBEsol, and corrected for its size", "program": "VASP 6.6.1, with our DFT code for the band gap and the permittivities, and pydefect 0.10.1 for the correction"}, "notes": ["Charges from +2 to −2 were calculated, in a supercell of 72 atoms whose images lie 9.8 Å apart. There, at one mean-value k-point, away from Γ, VASP relaxed 14 defect structures with PBEsol, and then, with r²SCAN, the best at each charge that the defect held. A relaxation stops, often at its first step in the second functional, once it is predicted to gain under 4 meV more in the first or 8 meV in the second, and that gain is counted. One that runs out of steps may have up to 50 meV left. The size correction (after Kumagai and Oba) uses a static permittivity of 7.3 to 12.2 by axis.", "VASP then ran HSE06 on one of the defect's structures and on the perfect cell, with the atoms held. Those are the states that were stable in r²SCAN or might become so, and the hybrid hasn't tested any other charge. The valence-band top is the perfect cell's highest level, moved by r²SCAN's step from its k-point to the true top, and the gap of 2.1 eV is HSE06's by our DFT code.", "An electron that might trap itself beside it wasn't sought. Only the nearest neighbours are listed, so longer bonds may be left out.", "The remaining notes are on the crystal's structure and ground state.", "r²SCAN binds monovalent Cu in oxides too weakly against divalent Cu and the metal, by about 0.1 eV for each Cu atom in our test against measurement. So it makes Cu₂O unstable against CuO and Cu, though the real one is stable.", "r²SCAN puts Cu's and Ag's filled d levels too high, so such a compound's gap is typically 0.8 to 1.5 eV too narrow, and can close."], "values": {"host_band_gap_eV": 2.11, "stable_charges": [0], "transition_levels": []}, "structure": {"cell": {"a": 3.26, "c": 11.46}, "sites": [["Cu", "2d", "1/3", "2/3", 0.2455], ["Sc", "1a", 0, 0, 0], ["In", "1b", 0, 0, 0.5], ["O", "2d", "1/3", "2/3", 0.0871], ["O", "2d", "1/3", "2/3", 0.4056]], "relaxed_in": "r²SCAN", "starting_structure": "a calculated one from the Open Quantum Materials Database"}, "ground_state": {"method": "r²SCAN", "program": "our DFT code", "energy_above_hull_meV_per_atom": 19, "magnetic_order": "none"}, "notes_on_the_results": {"notes": ["The defect is neutral at every Fermi level, with no level found in the gap. No positive state was found to be stable in the gap. No negative state was found to be stable in the gap.", "Counting from the valence-band top, the study from r²SCAN's energies, in the same gap, has no level in the gap.", "At a charge of 0, it has 6 O at 2.18 Å, where Sc had 6 O at 2.13 Å."], "on_the_method": {"known_error": "This sort of defect wasn't checked systematically, but donors' levels deeper than 0.1 eV were 0.3 eV from measured ones on average, and anion vacancies' 0.5 eV."}}, "run_times": {"this_property": ["Our DFT code, r²SCAN single point (8 atoms, 98 k-points): 5 s on 4 vCPUs (Intel Xeon).", "Our DFT code, HSE06 single point with band energies (8 atoms, 192 k-points, bands at 4 k-points): 53 s on 16 vCPUs (Intel Xeon).", "Our DFT code, r²SCAN single point with band energies (8 atoms, 225 k-points, bands at 4 k-points): 4 s on 4 vCPUs (Intel Xeon).", "Our DFT code, r²SCAN DFPT Γ-point phonons, permittivity and Born charges with their ground state (8 atoms, 192 k-points, further k-points of its own for the field's response): 23 s on 16 vCPUs (AMD EPYC).", "pydefect, finite-size charge corrections, 12 runs: 2 to 3 s each on 4 vCPUs, summing to 26 s.", "Its runs, timed or not, include those on the perfect crystal, and the semilocal search for the defect's structures."]}}